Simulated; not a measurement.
{"formula": "Sc2Zn5Sn", "space_group": "Cmcm", "property": "plasma frequency and Fermi velocity", "method": {"name": "r²SCAN", "program": "The DFT code and BoltzTraP2 26.3.1", "known_error": "In our tests on 28 metals, its plasma frequencies missed the measured ones by 13% in the median and were mostly too high, most of all in the magnets Fe and FeSn, at 1.7 and 2.6 times the measured."}, "notes": ["BoltzTraP2 interpolated the bands from 382 irreducible k-points. The sums over the Fermi surface are at 300 K, without spin–orbit coupling. The plasma frequency is Drude's, unscreened. All electrons are taken to have one mean free path λ, which isn't calculated. Correlations that make electrons heavier are left out."], "structure": {"cell": {"a": 4.116, "b": 15.678, "c": 8.812}, "sites": [["Sc", "4a", 0, 0, 0], ["Sc", "4c", 0, 0.1965, 0.25], ["Zn", "4c", 0, 0.3813, 0.25], ["Zn", "8f", 0, 0.1922, 0.6064], ["Zn", "8f", 0, 0.3486, 0.5242], ["Sn", "4c", 0, 0.545, 0.25]], "relaxed_in": "r²SCAN", "starting_structure": "a calculated one from the Alexandria database"}, "values": {"plasma_frequency_eV": 3.27, "rms_fermi_velocity_1e5_m_per_s": 4.53, "resistivity_times_mean_free_path_1e-16_ohm_m2": 22.8, "lowest_plasma_frequency_eV": 1.93, "highest_plasma_frequency_eV": 4.47, "resistivity_times_mean_free_path_along_best_axis_1e-16_ohm_m2": 13.0, "resistivity_times_mean_free_path_along_worst_axis_1e-16_ohm_m2": 54.0}, "ground_state": {"method": "r²SCAN", "program": "dft", "energy_above_hull_meV_per_atom": 12, "magnetic_order": "none"}, "notes_on_the_results": {"notes": ["The plasma frequency is 4.47 eV along a, 2.89 along c and 1.93 along b, with a root mean square of 3.27. On their own k-mesh, these sums have 0.35 states per eV and atom at the Fermi level.", "The resistivity times λ is 13.0 × 10⁻¹⁶ Ω m² along a, 27.6 along c and 54.0 along b, with a harmonic mean of 22.8."]}, "run_times": {"this_property": ["r²SCAN single point with band energies, 5 runs (16 atoms, 192 k-points): from 15 s (bands at 168 k-points) to 32 s (bands at 320 k-points) on 16 vCPUs (AMD EPYC), summing to 2.0 min.", "BoltzTraP2, band interpolation and Boltzmann transport, 3 runs (16 atoms, 8 bands): from 4 s (64 irreducible k-points) to 4 s (382 irreducible k-points) on 4 vCPUs (AMD EPYC), summing to 12 s.", "Together these used 33 vCPU-minutes."]}}